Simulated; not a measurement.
{"step": "CH3C(O)N* → CH2C(O)N* + H*", "face": "Cu(111)", "about": "Part of a network of reactions for the thermal atomic layer deposition of Cu on itself. The slab was cut from the crystal at rev-vdW-DF2's lattice (a = 3.608 Å), and is 6.2 Å thick, with its lowest 50% of atoms held. In rev-vdW-DF2's tests of this slab with Cl, CO and an adatom, a finer k-mesh than the energies' moved an energy of adsorption by up to 0.02 eV (1.4%), a wider cell (where the site was the same) by 0.03 eV (2.2%), and more held layers by 0.04 eV (3.0%), where the percentages are of those energies' mean size.", "method": "Plane-wave PAW DFT in our DFT code. rev-vdW-DF2 made the structures and vibrations, from starts that learned potentials proposed, and r²SCAN+rVV10, optB88-vdW and RPBE are single points on those structures. optB88-vdW is close kin to rev-vdW-DF2, so their agreement shows little, and RPBE has no dispersion, so it binds large fragments too weakly. A star marks what is adsorbed. Each fragment is alone in its cell on a clean face, where a film that grows is crowded and rough. Energies are electronic, with no zero-point energy unless they say so. The slab is Cu64, with its lowest 32 atoms held, in a cell of 0.90 nm² by 22.5 Å, with a dipole correction. Its k-mesh is 2×2 shifted for structures and 4×4 shifted for energies, which are extrapolated from a Gaussian smearing of 0.2 eV. Each energy had a search for lower electronic states. rev-vdW-DF2's also tested for a magnet, and the other methods have spin only where it found one. Wavenumbers are with the slab held still, so by the reduced mass the stretch of a bond to one of its atoms is too low, by up to about half where that atom is much the lighter. Reactants and products are each at their lowest found, and apart, from runs that aren't among those timed here. Atoms count as bonded within 1.22 times the sum of their covalent radii plus 0.1 Å, and hollows of different stacking aren't told apart.", "search": "The learned potential PET-MAD began 18 scans and 40 guesses with the bonds half made, and refined the lowest, which it also tried at 24 other places. Another learned potential climbed from 32 copies of the lowest tops. DFT tried 3 of the lowest paths, and a lower one may exist. Moves between sites and conformers are taken to be faster than the step. One calculator jumped between all these structures, which is the likely cause of any warning on its trajectory's energy.", "known_errors": ["Against 15 barriers of small molecules on Ru, Rh, Ir and NiAl, derived from measurements (three are those of functionals that match molecular beams, one of them RPBE), the mean absolute error was 0.41 eV (46% of the mean size) in rev-vdW-DF2, 0.50 (55%) in r²SCAN+rVV10, 0.35 (39%) in optB88-vdW and 0.16 (18%) in RPBE. On average rev-vdW-DF2 put the 7 from the gas 0.56 eV (77%) too low, the 5 splittings on the surface 0.29 eV (31%) too low and the 3 recombinations 0.28 eV (22%) too high. In rev-vdW-DF2, 29 differences between them of over 0.2 eV (0.87 on average) were 58% off, and 86% had the right sign. So rev-vdW-DF2 missed our pass mark (0.2 eV and 25%, with differences under 50% off and 85% right in sign). RPBE met it. Trends between faces are barely tested. No measured case had a halogen, a precursor or a large ligand, or was on Mo or a silicide.", "A random 162 steps were searched again on PET-MAD alone, about three times as hard and from another seed. In rev-vdW-DF2 its top was over 0.1 eV lower (about 14% of a typical barrier) in 24, and that much higher in 11. Only 10 of the lower ones were converged saddles that lead to the products, and those were at most 0.5 eV lower.", "As a test of the program alone, VASP made r²SCAN+rVV10 single points on the same structures for 1099 steps of smaller fragments without spin. Its barriers differed from our DFT code's by a mean 0.004 eV (0.6% of their mean size), and by at most 0.03."], "outcome": "The top is a saddle that was converged on DFT's forces, with a negative curvature along its mode. DFT relaxations from its two sides gave the structures before and after it. Those could stop at 0.05 eV/Å, so either may be a shelf and no true minimum.", "top_above_the_reactants_eV": {"rev-vdW-DF2": 1.86, "r²SCAN+rVV10": 1.79, "optB88-vdW": 1.93, "RPBE": 2.17, "range": "0.38 eV, 20% of their mean size (0.14 eV without RPBE)"}, "reaction_energy_eV": {"rev-vdW-DF2": 1.29, "r²SCAN+rVV10": 1.08, "optB88-vdW": 1.37, "RPBE": 1.62, "range": "0.54 eV, 40% of their mean size (0.29 eV without RPBE)", "signs": "agree"}, "rates": {"about": "By transition-state theory, at kT/h over the highest in free energy of the top and the two sides, with no tunnelling, diffusion or count of equivalent paths. Where two fragments meet, a constant is per site, and is to be multiplied by both coverages. The adsorbate's atoms vibrate harmonically on a rigid slab, with imaginary modes and those under 50 cm⁻¹ raised to that, which understates the entropy of what is loosely bound.", "°C": [200, 300, 400], "forward": {"rev-vdW-DF2_zero_point_change_to_the_top_eV": -0.19, "rev-vdW-DF2_prefactor_over_the_top_at_300_°C_per_s": "4.7e+11", "log10_rate_constant_per_s": {"rev-vdW-DF2": [-6.1, -3.0, -0.7], "r²SCAN+rVV10": [-5.3, -2.3, -0.2], "optB88-vdW": [-6.9, -3.6, -1.3], "RPBE": [-9.4, -5.7, -3.1], "range": [4.1, 3.4, 2.9], "range_without_RPBE": [1.6, 1.3, 1.1]}}, "backward": {"rev-vdW-DF2_zero_point_change_to_the_top_eV": -0.05, "rev-vdW-DF2_prefactor_over_the_top_at_300_°C_per_s": "7.8e+12", "log10_rate_constant_per_s": {"rev-vdW-DF2": [7.2, 8.3, 9.0], "r²SCAN+rVV10": [5.8, 7.1, 8.0], "optB88-vdW": [7.4, 8.4, 9.1], "RPBE": [7.4, 8.4, 9.1], "range": [1.6, 1.3, 1.1], "range_without_RPBE": [1.6, 1.3, 1.1]}}}, "in_rev-vdW-DF2": {"apart": {"CH3C(O)N*": "N to 3 Cu; O to 1 Cu", "CH2C(O)N*": "C to 1 Cu (×2); N to 3 Cu; O to 1 Cu", "H*": "H to 3 Cu"}, "along_the_path": {"before": {"eV_against_the_top_on_the_structures_mesh": -1.86, "parting_C1–H3_Å": 1.1, "bonded": "N to 3 Cu; O to 1 Cu"}, "top": {"eV_against_the_top_on_the_structures_mesh": 0.0, "parting_C1–H3_Å": 2.04, "bonded": "H to 3 Cu; C to 1 Cu; N to 3 Cu; O to 1 Cu"}, "after": {"eV_against_the_top_on_the_structures_mesh": -0.12, "parting_C1–H3_Å": 3.63, "bonded": "H to 3 Cu; N to 3 Cu; O to 1 Cu"}}, "at_the_top": {"bonds_to_the_slab_Å": {"H3–Cu(s)": [1.72, 1.78, 1.81], "C5–Cu(s)": [2.2], "N6–Cu(s)": [1.9, 1.93, 2.09], "O7–Cu(s)": [2.0]}, "own_bonds_Å": {"C1–H2": 1.09, "C1–H4": 1.09, "C1–C5": 1.43, "C5–N6": 1.38, "C5–O7": 1.3}, "bader_charge_e": -1.25, "bader_charges_e": {"C1": -0.08, "H2": 0.06, "H3": -0.17, "H4": 0.07, "C5": 1.08, "N6": -1.1, "O7": -1.11}, "work_function_eV": {"clean": 5.02, "with_it": 4.99}, "d_band_centre_of_the_bonded_atoms_when_clean_eV": -2.44, "largest_move_of_a_slab_atom_Å": 0.19, "wavenumbers_cm-1": "231i 103 154 259 268 290 367 511 606 650 661 784 833 968 971 979 1207 1289 1413 3059 3165", "structure_Å": "C1 0.00 0.00 2.61; H2 0.33 -1.04 2.69; H3 1.02 0.78 1.02; H4 0.48 0.75 3.23; C5 -1.25 0.31 1.99; N6 -1.88 -0.65 1.24; O7 -1.68 1.55 2.01; Cu(s) -0.27 -0.03 0.05; Cu(s) 0.91 2.24 0.00; Cu(s) 2.17 0.01 0.00; Cu(s) -1.67 -2.24 0.18; Cu(s) -3.14 0.02 -0.01; Cu(s) -1.74 2.25 0.14"}}, "run_times": ["a search for a fragment's poses with the learned potential PET-MAD (71 atoms): 406 s on 16 vCPUs (AMD EPYC).", "a search for a step's saddles with the learned potential PET-MAD (71 atoms): 515 s on 16 vCPUs (Intel Xeon).", "rev-vdW-DF2 search for a saddle and its ends in our DFT code, with the learned potential PET-MAD choosing the steps (71 atoms): 959 s on 16 vCPUs (AMD EPYC).", "rev-vdW-DF2 relaxation of a slab in our DFT code (64 atoms): 33 s on 16 vCPUs (AMD EPYC).", "rev-vdW-DF2 single point on a slab in our DFT code, with a search for lower electronic states, 3 runs (64 to 71 atoms): 61 to 340 s each on 16 vCPUs (AMD EPYC, Intel Xeon).", "r²SCAN+rVV10 single point on a slab in our DFT code, with a search for lower electronic states, 2 runs (64 to 71 atoms): 156 to 328 s each on 16 vCPUs (AMD EPYC).", "optB88-vdW single point on a slab in our DFT code, with a search for lower electronic states, 2 runs (64 to 71 atoms): 51 to 123 s each on 16 vCPUs (AMD EPYC, Intel Xeon).", "RPBE single point on a slab in our DFT code, with a search for lower electronic states, 2 runs (64 to 71 atoms): 42 to 66 s each on 16 vCPUs (AMD EPYC).", "searches for saddles and their ends with a learned potential, and not DFT (71 atoms): 23 s on one shared H100.", "rev-vdW-DF2 force constants of an adsorbate by finite differences in our DFT code, 2 runs (71 atoms): 483 to 746 s each on 16 vCPUs (AMD EPYC, Intel Xeon)."]}